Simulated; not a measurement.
{"formula": "Cu2HgSiTeS3", "space_group": "Cm", "property": "point defect", "of": {"defect": "Cr on Cu's site"}, "method": {"name": "HSE06 supercell at one k-point, with the atoms held where r²SCAN left them after a search in PBEsol, and corrected for its size", "program": "VASP 6.6.1, with our DFT code for the band gap and the permittivities, our DFT code for the step to the valence-band top, and pydefect 0.10.1 for the correction", "known_error": "Twelve levels of V to Ni in five semiconductors, none an oxide or halide, lay 0.2 eV too near the valence band on average and up to 0.75. Any check of this hybrid's levels against measurement, here or in the notes, used r²SCAN's step from the supercell's highest filled level to the valence-band top. None was repeated with the hybrid's own step, which is used here. That step is calculated in our DFT code, and is taken to be the same in VASP."}, "notes": ["Charges from +3 to −1 were calculated, in a supercell of 48 atoms whose images lie 10.3 Å apart. There, at one mean-value k-point, away from Γ, VASP relaxed 29 defect structures with PBEsol, and then, with r²SCAN, the best at each charge that the defect held. A relaxation stops, often at its first step in the second functional, once it is predicted to gain under 4 meV more in the first or 8 meV in the second, and that gain is counted. One that runs out of steps may have up to 50 meV left. The size correction (after Kumagai and Oba) uses a static permittivity of 12 to 21 by axis.", "Where Cr has a partly filled d or f shell, its levels are less sure, since its structures and spins come from semilocal functionals, and a hybrid too can misplace such a shell.", "Only the nearest neighbours are listed, so longer bonds may be left out.", "The remaining notes are on the crystal's structure and ground state.", "r²SCAN puts Cu's and Ag's filled d levels too high, so such a compound's gap is typically 0.6 to 1.1 eV too narrow, and can close."], "caution": "Some of these results are doubtful; see the notes after them.", "structure": {"cell": {"a": 8.026, "b": 7.975, "c": 6.559, "beta": 125.86}, "sites": [["Cu", "4b", 0, 0.2242, 0], ["Hg", "2a", 0.4974, 0, 0.4831], ["Si", "2a", 0.9566, 0, 0.454], ["Te", "2a", 0.341, 0, 0.7563], ["S", "2a", 0.8876, 0, 0.7272], ["S", "4b", 0.348, 0.2834, 0.2122]], "relaxed_in": "r²SCAN", "starting_structure": "a calculated one from the Open Quantum Materials Database"}, "values": {"host_band_gap_eV": 1.21, "stable_charges": [1, 0, -1], "transition_levels": [{"charges": "+1/0", "above_valence_band_eV": 0.9, "below_conduction_band_eV": 0.3}, {"charges": "0/-1", "above_valence_band_eV": 1.12, "below_conduction_band_eV": 0.09}]}, "ground_state": {"method": "r²SCAN", "program": "our DFT code", "energy_above_hull_meV_per_atom": 91, "magnetic_order": "none"}, "notes_on_the_results": {"notes": ["VASP then ran HSE06 on five of the defect's structures and on the perfect cell, with the atoms held. Those are the states that were stable in r²SCAN or might become so, with any other spin that lay lowest in PBEsol but that neither of the two could hold, and the hybrid hasn't tested any other charge. The valence-band top is the perfect cell's highest level, moved by HSE06's own step from its k-point to the true top, and the gap of 1.2 eV is HSE06's by our DFT code. These values leave out spin–orbit coupling, which hardly changes the ground state's gap. The step from the perfect cell's highest filled level to the valence-band top is 0.20 eV, by two HSE06 runs in our DFT code on r²SCAN's structures: the perfect supercell at its one k-point, and the crystal's own cell on a k-mesh. Having only one k-point shifts that level, usually downwards through the exact exchange, and counting the step from it cancels that error.", "As the Fermi level rises through the gap, the defect's charge goes from +1 to 0, then −1. (+1/0) lies 0.90 eV above the valence-band top and 0.30 eV below the conduction-band bottom. (0/−1) lies 1.12 eV above the valence-band top and 0.09 eV below the conduction-band bottom.", "Counting from the valence-band top, the study from r²SCAN's energies, in the same gap, has (+1/0) at 0.95 eV; (0/−1) at 1.07 eV.", "At a charge of +1, with four unpaired electrons and 93% of the atoms' spin on one Cr, it has 3 S at 2.38 to 2.45 Å and 1 Te at 2.71 Å, where Cu had 3 S at 2.32 Å and 1 Te at 2.58 Å. At a charge of 0, with five unpaired electrons and 93% of the atoms' spin on one Cr, it has 3 S at 2.41 to 2.52 Å and 1 Te at 2.76 Å, where Cu had 3 S at 2.32 Å and 1 Te at 2.58 Å, and lies 0.3 Å off the site. At a charge of −1, with four unpaired electrons and 92% of the atoms' spin on one Cr, it has 3 S at 2.39 to 2.55 Å, 1 Hg at 2.72 Å and 1 Te at 2.77 Å, where Cu had 3 S at 2.32 Å and 1 Te at 2.58 Å, and lies 0.4 Å off the site, and one Hg atom has moved 0.9 Å towards the defect's site.", "In HSE06 some of the charge is in a band at a charge of +3, so that state is left out.", "The charge 0 is stable by only 0.11 eV, which is within this method's error, so it may not be stable at all. The level (0/−1) lies so near the conduction-band bottom that the charge −1 may not be stable."]}, "run_times": {"this_property": ["Our DFT code, r²SCAN single point (8 atoms, 60 k-points): 6 s on 4 vCPUs (AMD EPYC 9R45).", "Our DFT code, HSE06 single point with band energies (8 atoms, 80 k-points, bands at 2 k-points): 82 s on 16 vCPUs (Intel Xeon).", "Our DFT code, r²SCAN single point with band energies (8 atoms, 5×5×5 k-mesh, bands at 4 k-points): 12 s on 4 vCPUs (Intel Xeon).", "Our DFT code, r²SCAN DFPT Γ-point phonons, permittivity and Born charges with their ground state (8 atoms, 245 k-points, further k-points of its own for the field's response): 90 s on 16 vCPUs (AMD EPYC).", "pydefect, finite-size charge corrections, 33 runs: 2 to 3 s each on 4 vCPUs, summing to 70 s.", "Our DFT code, HSE06 single point of the perfect supercell for the step to the valence-band top (48 atoms, 1 k-point): 25 s on 16 vCPUs (Intel Xeon).", "Our DFT code, HSE06 single point with band edges for the step to the valence-band top (8 atoms, 125 k-points): 32 s on 16 vCPUs (Intel Xeon).", "Its runs, timed or not, include those on the perfect crystal, and the semilocal search for the defect's structures."]}}